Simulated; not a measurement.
{"formula": "SrPdP2O7", "space_group": "Imma", "property": "band gap", "method": {"name": "HSE06, without phonons or spin–orbit coupling, but for the values that name the coupling", "program": "dft", "known_error": "We have no test on such crystals, and in our tests on nine compounds of Pd, Pt or Ir without moments, none an oxide, fluoride or chloride, HSE06 missed the measured gap by 0.3 eV on average, either way."}, "notes": ["If this gap lies between the filled and the empty d levels of Pd, excitations within that shell can absorb light far below it.", "Coordinates of k are in the reciprocal axes of the conventional cell."], "structure": {"cell": {"a": 5.973, "b": 13.434, "c": 7.449}, "sites": [["Sr", "4a", 0, 0, 0], ["Pd", "4c", 0.25, 0.25, 0.25], ["P", "8h", 0, 0.1437, 0.553], ["O", "4e", 0, 0.25, 0.6533], ["O", "8h", 0, 0.0629, 0.6891], ["O", "16j", 0.2147, 0.1416, 0.4372]], "relaxed_in": "r²SCAN", "starting_structure": "a calculated one from the Materials Project"}, "values": {"band_gap_eV": 2.55, "gap_type": "direct", "valence_top_at": "zone-boundary point k = (0, 0.5, 0.5)", "conduction_bottom_at": "zone-boundary point k = (0, 0.5, 0.5)", "least_direct_gap_eV": 2.55, "band_gap_with_spin_orbit_eV": 2.55}, "ground_state": {"method": "r²SCAN", "program": "dft", "energy_above_hull_meV_per_atom": 0, "band_gap_eV": 0.93, "magnetic_order": "none"}, "notes_on_the_results": {"notes": ["The valence bands are as high at the zone-boundary point k = (0, 1, 0), to within 0.01 eV.", "Spin–orbit coupling doesn't change the gap in r²SCAN on this structure, and so is taken not to change HSE06's.", "The remaining notes are on the crystal's structure and ground state.", "The crystal's relaxation began in space group Pnma with 44 atoms in the primitive cell, and ended within 0.03 Å of the higher symmetry of space group Imma."]}, "run_times": {"this_property": ["HSE06 single point with band energies (22 atoms, 48 k-points, bands at 2 k-points): 25 s on 16 vCPUs (AMD EPYC).", "r²SCAN+SOC single point with band energies (22 atoms, 48 k-points, with a search for the band edges over many further k-points): 22 s on 16 vCPUs (AMD EPYC).", "Together these used 13 vCPU-minutes.", "Of these, the runs added for a study of the band edges with spin–orbit coupling (methods run: r²SCAN+SOC) used 5.9 vCPU-minutes.", "A calculation may also rest on runs that weren't added for it."]}}